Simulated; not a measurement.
{"formula": "Ba3Al2Ge4", "space_group": "C2/m", "property": "orbital make-up of the electronic states", "method": {"name": "r²SCAN, with Löwdin's projections of the states", "program": "our DFT code", "known_error": "In our tests on 61 crystals, our DFT code and VASP agreed within 0.05 eV on a centre and 1 point on a share nine times in ten, but another choice of orbitals often changes a share by 10 to 60% of itself, and typically moves a centre by 0.1 eV, or by 0.3 for an early metal's d and 0.7 for a metal's p."}, "notes": ["Our DFT code projects the states on free atoms' orbitals, made orthogonal by Löwdin's method, and our own script averages over energy, so counts and shares are approximate.", "A shell's centre is the mean energy of the middle 80% of its filled states, over all its element's atoms, and its marks are the means around their 10% and 90% points. Its count includes its share of the bonds, so a formally empty shell has one too.", "Energies are from the Fermi level, and states are counted down to −17 eV. A shell may have gaps between its marks, so its centre is a mean and needn't be a level. Weight in a distant band can pull a mark far out, and the centre too.", "Densities of states are of both spins, and are converged to about 5%, except beside narrow peaks and in dips. Those at the Fermi level are averaged over about 0.1 eV, so beside a steep edge they take in its tail.", "The rest of the states lies in shells that aren't named, such as most elements' outer s, or in no orbital, as between the atoms. Most metals' empty p shells aren't projected on, so their neighbours' counts and shares take in part of that weight.", "The empty d shell of Ba is projected on for the shares, and not for the counts.", "The d shell of Ba is wide enough to take in part of the neighbours' states, so its weight at the Fermi level can be too high.", "These states are calculated without spin–orbit coupling, which would split Ba 5p."], "caution": "The crystal's structure or ground state is in some doubt; see the notes after the results.", "values": {"filled_shells": {"Ba 5p": {"electrons_per_atom": 5.9, "centre_eV": -13.99, "lower_mark_eV": -14.5, "upper_mark_eV": -13.1}, "Al 3p": {"electrons_per_atom": 2.1, "centre_eV": -4.12, "lower_mark_eV": -9.9, "upper_mark_eV": -1.3}, "Ge 4s": {"electrons_per_atom": 1.5, "centre_eV": -8.36, "lower_mark_eV": -10.1, "upper_mark_eV": -4.3}, "Ge 4p": {"electrons_per_atom": 3.5, "centre_eV": -2.36, "lower_mark_eV": -6.2, "upper_mark_eV": -0.8}}, "states_at_the_fermi_level_per_eV_per_atom": 0.028, "mean_states_per_eV_per_atom_in_ranges_from_the_fermi_level": {"−1.5 to 0 eV": 0.45, "−0.3 to 0 eV": 0.071, "0 to 0.3 eV": 0.04, "0 to 1.5 eV": 0.4}, "shares_at_the_fermi_level_percent": {"Ge 4p": 47, "Ba 5d": 38, "Al 3p": 4, "Ge 4s": 4, "the rest": 7}, "states_at_the_fermi_level_per_eV_per_atom_of_its_element": {"Ba 5d": 0.032, "Al 3p": 0.005, "Ge 4s": 0.002, "Ge 4p": 0.03}}, "structure": {"cell": {"a": 13.232, "b": 4.319, "c": 9.067, "beta": 109.56}, "sites": [["Ba", "2a", 0, 0, 0], ["Ba", "4i", 0.3984, 0, 0.3198], ["Al", "4i", 0.2932, 0, 0.6532], ["Ge", "4i", 0.12, 0, 0.3953], ["Ge", "4i", 0.2849, 0, 0.9447]], "relaxed_in": "r²SCAN", "starting_structure": "a calculated one from the Alexandria database"}, "ground_state": {"method": "r²SCAN", "program": "our DFT code", "energy_above_hull_meV_per_atom": 0, "magnetic_order": "none"}, "notes_on_the_results": {"notes": ["Within 1.5 eV of the Fermi level the density of states, per eV and atom and averaged over about 0.1 eV, is highest (0.70) at +1.25 eV. Within 1.5 eV of the Fermi level it is lowest (0.021) at +0.05 eV.", "The remaining notes are on the crystal's structure and ground state.", "The ground state's bands, in r²SCAN, touch or overlap only slightly, and that functional can close a real gap."]}, "run_times": {"this_property": ["Our DFT code, r²SCAN single point with density of states, 2 runs (9 atoms, 324 k-points, 2,048-point k-mesh for the density of states): 52 to 62 s each on 16 vCPUs (AMD EPYC).", "Of these, the runs added for the analysis of the shells (methods run: r²SCAN) used 14 vCPU-minutes.", "Of these, the runs added for the analysis of the Fermi level (methods run: r²SCAN) used 17 vCPU-minutes.", "A calculation may also rest on runs that weren't added for it."]}}